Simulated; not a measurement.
{"formula": "Li3NiCoMnO6", "space_group": "C2", "property": "a calculation that gave no result", "of": "the optical frequencies, with the atoms that move in each", "method": {"name": "lattice dynamics at Γ, starting from the crystal as relaxed in r²SCAN0", "program": "Our DFT code and perhaps", "in_general": "The harmonic frequencies at the zone centre of the primitive cell are calculated in the ground state's own method and magnetic order, for a metal or an insulator. They leave out the longitudinal shift, anharmonicity and the rest of the zone, so they can't show that a crystal is stable. Against 15 or more crystals' measurements, r²SCAN's and HSE06's highest frequency was typically 2 or 3% off, more if soft. Our DFT code gives the force constants, or VASP the forces on displaced atoms, from which our own scripts take them. The scripts impose the crystal's symmetry and the acoustic sum rule, and find the modes.", "caveats": ["The real crystal has Ni, Co and Mn mixed on one site. This is an ordered model of it."]}, "notes": ["Its times may leave out other runs that it had begun."], "structure": {"cell": {"a": 4.926, "b": 8.509, "c": 4.983, "beta": 109.44}, "sites": [["Li", "2a", 0, 0, 0], ["Li", "2a", 0, 0.3334, 0], ["Li", "2a", 0, 0.6692, 0], ["Ni", "2b", 0, 0.1669, 0.5], ["Co", "2b", 0, 0.8333, 0.5], ["Mn", "2b", 0, 0.4997, 0.5], ["O", "4c", 0.2208, 0.6648, 0.7246], ["O", "4c", 0.2462, 0.4908, 0.2791], ["O", "4c", 0.2487, 0.3449, 0.7235]], "relaxed_in": "r²SCAN0", "starting_structure": "a calculated one from the Materials Project"}, "notes_on_the_results": {"notes": ["It was stopped before it finished."]}, "run_times": {"this_calculation": ["Our DFT code, r²SCAN0 finite-difference Γ-point phonons with their ground state, with its SCF unconverged (24 atoms, 18 k-points, spin-polarised): 18 h on 16 vCPUs (Intel Xeon).", "Our DFT code, r²SCAN0 finite-difference Γ-point phonons with their ground state, unfinished (24 atoms, 18 k-points, spin-polarised): 20 h on 16 vCPUs (AMD EPYC).", "Together these used 604 vCPU-hours."]}}